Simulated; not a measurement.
{"formula": "RbFeTeO6", "space_group": "P312", "property": "relaxed structure and formation energy", "method": {"name": "r²SCAN+U (U = 2.5 eV on Fe)", "program": "dft", "known_error": "On oxides and halides with a U in our tests, it missed measured formation enthalpies by 0.03 eV per atom and volumes by 1% on average. Its competing phases and elements may have used any of our builds. Put on one zero, their energies agreed within 0.13 meV per atom in nine of ten, but about one magnetic run in fifty ended in another state."}, "notes": ["A learned potential took the relaxation's first steps, and DFT finished it. No distortion of lower symmetry was looked for, except any that an order of spins or orbitals brings, so the crystal may be unstable against one.", "The values with spin–orbit coupling rest on a further run, with no atom moved and the spins started along c. All the others leave it out.", "The hull is built from a list of measured and predicted phases of these elements, in the same method. Most of those were relaxed by a learned potential and then loosely by DFT, which in a few left the potential's cell as it was.", "The energies of the metals with a U, and of O₂, F₂ and Cl₂, each have a shift that is fitted to measured formation enthalpies.", "The formation energy is relative to bcc Rb, Fe's fitted energy, trigonal Te and O₂'s fitted energy.", "Our list of phases has no other structure of this formula, so none was compared.", "In our tests on oxides, the gap in r²SCAN with a U missed measured ones by 0.5 eV on average, and was about as often too wide as too narrow.", "r²SCAN+U can choose the wrong magnetic order, or give one to a crystal that really has none."], "caution": "Some of these results are doubtful; see the notes after them.", "values": {"formation_energy_eV_per_atom": -1.307, "energy_above_hull_meV_per_atom": 69, "band_gap_eV": 1.67, "gap_is_direct": false, "least_direct_gap_eV": 1.76, "density_g_per_cm3": 4.29, "volume_Å3_per_atom": 15.7, "magnetic_order": "ferromagnetic", "kind_of_order_is_decided_in_this_method": false, "net_moment_μB_per_formula_unit": 3.0, "formation_energy_with_spin_orbit_eV_per_atom": -1.299, "band_gap_with_spin_orbit_eV": 1.67, "dimensions_of_bonding": 3, "is_polar": false, "nearest_neighbours_Å": {"Fe–O": 1.87, "Te–O": 1.93, "Rb–O": 2.88}, "neighbours": {"Rb": "6 O at 2.88 Å", "Fe": "6 O at 1.87 Å [FeO₆ octahedron, angles 81 to 99°]", "Te": "6 O at 1.93 Å [TeO₆ octahedron, angles 78 to 99°]", "O": "1 Fe at 1.87 Å, 1 Te at 1.93 Å (Fe–O–Te 100°) and 1 Rb at 2.88 Å"}, "lowest_mixture_of_other_formulas": [{"formula": "Fe2TeO6", "space_group": "P4_2/mnm", "share_of_atoms": 0.5, "formation_energy_eV_per_atom": -1.507, "structure_is_from": "the Materials Project"}, {"formula": "Rb2TeO4", "space_group": "P4_122", "share_of_atoms": 0.389, "formation_energy_eV_per_atom": -1.602, "structure_is_by_analogy": true}, {"formula": "O2", "share_of_atoms": 0.111}], "energy_above_that_mixture_meV_per_atom": 69}, "structure": {"cell": {"a": 5.054, "c": 6.388}, "sites": [["Rb", "1a", 0, 0, 0], ["Fe", "1d", "1/3", "2/3", 0.5], ["Te", "1f", "2/3", "1/3", 0.5], ["O", "6l", 0.0089, 0.3885, 0.3328]], "relaxed_in": "r²SCAN+U (U = 2.5 eV on Fe)", "before_relaxation": {"source": "a calculated one from the Alexandria database", "space_group": "P312", "cell": {"a": 5.183, "c": 6.414}, "sites": [["Rb", "1a", 0, 0, 0], ["Fe", "1d", "1/3", "2/3", 0.5], ["Te", "1f", "2/3", "1/3", 0.5], ["O", "6l", 0.004, 0.3902, 0.3298]]}}, "notes_on_the_results": {"notes": ["Through its 6 O, Fe shares edges with 3 Te. Through its 6 O, Te shares edges with 3 Fe. That count leaves out Rb.", "The relaxed crystal is itself among the listed phases, one from Alexandria.", "The magnetic order is undecided, since the lowest states are too close to rank with confidence.", "Occupations of the d shells' natural orbitals, out of 1 for each spin, with U = 2.5 eV on Fe: Fe, majority 0.99 × 3, 0.70 × 2 and minority 0.42 × 2, 0.22 × 2, 0.16.", "The band gap is indirect, from M to a point near k = (0.33, 0.33, 0.12). Both edges of the gap belong to the majority spin. The least direct gap within one spin lies at a point near k = (0.67, −0.33, 0.14). Here k is in the reciprocal axes of the conventional cell."]}, "run_times": {"relaxation_and_ground_state": ["The learned potential PET-OMat, first guess at the structure, which DFT may not use (9 atoms): 10 s on 4 vCPUs (AMD EPYC).", "r²SCAN+U single point, 15 runs (spin-polarised): from 10 s (9 atoms, 81 k-points) to 47 s (18 atoms, 147 k-points) on 4 vCPUs, summing to 5.3 min.", "r²SCAN+U single point, 3 runs (spin-polarised, light settings): from 8 s (36 atoms, 25 k-points) to 18 s (36 atoms, 36 k-points) on 16 vCPUs (AMD EPYC), summing to 41 s.", "r²SCAN+U relaxation (9 atoms, 81 k-points, spin-polarised, 6 steps): 15 s on 4 vCPUs (Intel Xeon 6975P-C).", "r²SCAN+U single point (9 atoms, 81 k-points, light settings): 10 s on 4 vCPUs (AMD EPYC).", "r²SCAN+U single point with band energies, 4 runs (9 atoms, spin-polarised): from 7 s (48 k-points, bands at 17 k-points) to 33 s (294 k-points, bands at 61 k-points) on 4 vCPUs, summing to 78 s.", "r²SCAN+U+SOC single point with band energies (9 atoms, 48 k-points, bands at 17 k-points): 12 s on 4 vCPUs (AMD EPYC 9R45).", "Together these used 41 vCPU-minutes."]}}